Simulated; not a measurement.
{"material": "amorphous Al₀.₇Ga₀.₃O₁.₅ on 4H-SiC", "family": "amorphous insulators on GaN and silicon carbide", "design": {"channel": "4H-SiC", "host": "Al", "guest": "Ga", "share": 0.3, "nitrogen": 0}, "what": "one periodic stack of amorphous Al₀.₇Ga₀.₃O₁.₅ and 4H-SiC(0001), with two interfaces", "formula": "Al32Ga14C120H24O81Si120", "method": "Quenched from the melt with the learned potential PET-MAD, and partly relaxed in r²SCAN with the channel's inner planes held. The barriers use this stack's line-up, HSE06 edges for the channel, and dielectric-dependent PBE0 edges for the vibrating glass. The channel is two mirrored halves, whose backs are capped with hydrogen and face each other across a gap.", "check_against_measurements": {"summary": "Barriers for holes were compared with 18 photoemission values from three groups, mostly of simple oxides on GaN. A change of insulator within one group's values was 0.63 eV off, against 1.03 eV for predicting no change, but among the metal oxides alone it was hardly better than predicting no change. Barriers for electrons failed the same check (1.6 eV off, no better than no change), and oxynitrides, the interface's own dipole and the other properties are unchecked.", "properties": {"barrier for holes": {"bar": "missed, with an error in a change of 0.63 eV, where 0.5 was allowed and predicting no change gives 1.03", "least_change_taken_as_resolved": "0.65 eV"}}, "failed": {"barrier for electrons": "an error in a change of 1.63 eV, against a bar of 0.50 and 1.60 for predicting no change"}}, "known_limit": "Against 12 measured cases on GaN and SiC, ten of this method's conduction edges were within about 0.8 eV, as often high as low. MgO's was about 3 eV too low, and that of an oxide of Al and Ti 1.5 eV too high. So a change in the barrier for electrons between insulators was no better than predicting none.", "caveats": ["By our own rule, a cell is partly crystallised if its cations' strongest Bragg peak is over half a perfect crystal's. Glassy ones have 0.15 to 0.4 of it, and some lie between.", "The hybrid's gaps of these glasses can miss those of real films by about 2 eV either way. Silica's is 9.9 eV against a measured 8.9 (Afanas'ev and Stesmans, 2000), and MgO's barriers on GaN are 2.3 eV for holes and 0.1 for electrons, against a measured 1.2 and 2.8 (Supardan and colleagues, 2019)."], "against_photoemission": "This very pair wasn't compared. In the check's Al₂O₃ on 4H-SiC, the insulator's conduction edge over the channel's valence edge is 0.82 eV below one group's measured value, and the barrier for holes is 0.71 eV above one group's measured value. This design may miss by another amount.", "quench_ps": 13.8, "partly_crystallised": false, "strongest_bragg_peak_of_the_cations": 0.353, "barriers_ev": {"electrons": 0.048, "holes": 3.024}, "r2scan_gap_at_one_k_point_ev": 2.341, "largest_force_left_ev_angstrom": 0.083, "structure_from_learned_potential": {"lattice_angstrom": [[9.228, 5.328, 0.0], [-9.228, 5.328, 0.0], [0.0, 0.0, 45.955]], "sites_fractional": [["Si", 0.9991, 0.5013, 0.5966], ["Si", 0.1638, 0.8346, 0.5982], ["Si", 0.001, 0.0014, 0.5951], ["Si", 0.1638, 0.3333, 0.5956], ["Si", 0.3308, 0.6683, 0.5969], ["Si", 0.3317, 0.1651, 0.597], ["Si", 0.4943, 0.5004, 0.5974], ["Si", 0.6704, 0.8368, 0.596], ["Si", 0.5014, 0.0052, 0.5977], ["Si", 0.6658, 0.3348, 0.5965], ["Si", 0.8332, 0.6654, 0.5956], ["Si", 0.836, 0.1717, 0.5952], ["C", 0.1658, 0.6696, 0.5834], ["C", 0.3335, 0.9998, 0.5835], ["C", 0.1678, 0.1678, 0.5825], ["C", 0.3324, 0.5022, 0.5823], ["C", 0.5016, 0.837, 0.5844], ["C", 0.4977, 0.3346, 0.5839], ["C", 0.6648, 0.6664, 0.5839], ["C", 0.834, 0.0019, 0.582], ["C", 0.6655, 0.1685, 0.5826], ["C", 0.8316, 0.5001, 0.5821], ["C", 0.9981, 0.8322, 0.5823], ["C", 0.0003, 0.3362, 0.5819], ["Si", 0.1664, 0.6673, 0.5421], ["Si", 0.3335, 0.9997, 0.5421], ["Si", 0.1672, 0.1669, 0.5415], ["Si", 0.3332, 0.5003, 0.5416], ["Si", 0.5002, 0.8343, 0.5421], ["Si", 0.4992, 0.3335, 0.5421], ["Si", 0.6661, 0.6664, 0.5418], ["Si", 0.8334, 0.0002, 0.5412], ["Si", 0.666, 0.1669, 0.5417], ["Si", 0.8332, 0.5, 0.5414], ["Si", 0.9998, 0.8327, 0.5415], ["Si", 0.0001, 0.3341, 0.5413], ["C", 0.1667, 0.5, 0.528], ["C", 0.3333, 0.8333, 0.528], ["C", 0.1667, 1.0, 0.528], ["C", 0.3333, 0.3333, 0.528], ["C", 0.5, 0.6667, 0.528], ["C", 0.5, 0.1667, 0.528], ["C", 0.6667, 0.5, 0.528], ["C", 0.8333, 0.8333, 0.528], ["C", 0.6667, 1.0, 0.528], ["C", 0.8333, 0.3333, 0.528], ["C", 0.0, 0.6667, 0.528], ["C", 0.0, 0.1667, 0.528], ["Si", 0.1667, 0.5, 0.4867], ["Si", 0.3333, 0.8333, 0.4867], ["Si", 0.1667, 1.0, 0.4867], ["Si", 0.3333, 0.3333, 0.4867], ["Si", 0.5, 0.6667, 0.4867], ["Si", 0.5, 0.1667, 0.4867], ["Si", 0.6667, 0.5, 0.4867], ["Si", 0.8333, 0.8333, 0.4867], ["Si", 0.6667, 1.0, 0.4867], ["Si", 0.8333, 0.3333, 0.4867], ["Si", 0.0, 0.6667, 0.4867], ["Si", 0.0, 0.1667, 0.4867], ["C", 0.1667, 0.6667, 0.473], ["C", 0.3333, 0.0, 0.473], ["C", 0.1667, 0.1667, 0.473], ["C", 0.3333, 0.5, 0.473], ["C", 0.5, 0.8333, 0.473], ["C", 0.5, 0.3333, 0.473], ["C", 0.6667, 0.6667, 0.473], ["C", 0.8333, 0.0, 0.473], ["C", 0.6667, 0.1667, 0.473], ["C", 0.8333, 0.5, 0.473], ["C", 0.0, 0.8333, 0.473], ["C", 0.0, 0.3333, 0.473], ["Si", 0.1667, 0.6667, 0.4319], ["Si", 0.3333, 0.0, 0.4319], ["Si", 0.1667, 0.1667, 0.4319], ["Si", 0.3333, 0.5, 0.4319], ["Si", 0.5, 0.8333, 0.4319], ["Si", 0.5, 0.3333, 0.4319], ["Si", 0.6667, 0.6667, 0.4319], ["Si", 0.8333, 0.0, 0.4319], ["Si", 0.6667, 0.1667, 0.4319], ["Si", 0.8333, 0.5, 0.4319], ["Si", 0.0, 0.8333, 0.4319], ["Si", 0.0, 0.3333, 0.4319], ["C", 1.0, 0.5, 0.4184], ["C", 0.1667, 0.8333, 0.4184], ["C", 0.0, 0.0, 0.4184], ["C", 0.1667, 0.3333, 0.4184], ["C", 0.3333, 0.6667, 0.4184], ["C", 0.3333, 0.1667, 0.4184], ["C", 0.5, 0.5, 0.4184], ["C", 0.6667, 0.8333, 0.4184], ["C", 0.5, 1.0, 0.4184], ["C", 0.6667, 0.3333, 0.4184], ["C", 0.8333, 0.6667, 0.4184], ["C", 0.8333, 0.1667, 0.4184], ["Si", 1.0, 0.5, 0.3772], ["Si", 0.1667, 0.8333, 0.3772], ["Si", 0.0, 0.0, 0.3772], ["Si", 0.1667, 0.3333, 0.3772], ["Si", 0.3333, 0.6667, 0.3772], ["Si", 0.3333, 0.1667, 0.3772], ["Si", 0.5, 0.5, 0.3772], ["Si", 0.6667, 0.8333, 0.3772], ["Si", 0.5, 1.0, 0.3772], ["Si", 0.6667, 0.3333, 0.3772], ["Si", 0.8333, 0.6667, 0.3772], ["Si", 0.8333, 0.1667, 0.3772], ["C", 0.1667, 0.6667, 0.3634], ["C", 0.3333, 0.0, 0.3634], ["C", 0.1667, 0.1667, 0.3634], ["C", 0.3333, 0.5, 0.3634], ["C", 0.5, 0.8333, 0.3634], ["C", 0.5, 0.3333, 0.3634], ["C", 0.6667, 0.6667, 0.3634], ["C", 0.8333, 0.0, 0.3634], ["C", 0.6667, 0.1667, 0.3634], ["C", 0.8333, 0.5, 0.3634], ["C", 0.0, 0.8333, 0.3634], ["C", 0.0, 0.3333, 0.3634], ["H", 0.1667, 0.6667, 0.3402], ["H", 0.3333, 0.0, 0.3402], ["H", 0.1667, 0.1667, 0.3402], ["H", 0.3333, 0.5, 0.3402], ["H", 0.5, 0.8333, 0.3402], ["H", 0.5, 0.3333, 0.3402], ["H", 0.6667, 0.6667, 0.3402], ["H", 0.8333, 0.0, 0.3402], ["H", 0.6667, 0.1667, 0.3402], ["H", 0.8333, 0.5, 0.3402], ["H", 0.0, 0.8333, 0.3402], ["H", 0.0, 0.3333, 0.3402], ["Si", 0.0019, 0.5035, 0.999], ["Si", 0.164, 0.8326, 0.999], ["Si", 0.0013, 0.0, 0.9971], ["Si", 0.1639, 0.3384, 0.9994], ["Si", 0.3331, 0.6674, 0.0012], ["Si", 0.3341, 0.1685, 0.0005], ["Si", 0.4993, 0.5003, 0.0025], ["Si", 0.6664, 0.8337, 0.9998], ["Si", 0.4988, 0.0005, 1.0], ["Si", 0.6689, 0.341, 0.9988], ["Si", 0.832, 0.6701, 0.9997], ["Si", 0.8367, 0.1737, 0.997], ["C", 0.1677, 0.6686, 0.0135], ["C", 0.3314, 0.9996, 0.0135], ["C", 0.1646, 0.1693, 0.0121], ["C", 0.3321, 0.5002, 0.0143], ["C", 0.5012, 0.8339, 0.0141], ["C", 0.5012, 0.3353, 0.0143], ["C", 0.6669, 0.6684, 0.0139], ["C", 0.8339, 0.0028, 0.0111], ["C", 0.6679, 0.1709, 0.0118], ["C", 0.8357, 0.5057, 0.013], ["C", 0.9983, 0.8347, 0.0134], ["C", 0.9991, 0.336, 0.0137], ["Si", 0.1666, 0.667, 0.0546], ["Si", 0.3327, 0.9995, 0.0545], ["Si", 0.1655, 0.1667, 0.054], ["Si", 0.3325, 0.4995, 0.0552], ["Si", 0.5004, 0.8335, 0.0549], ["Si", 0.5004, 0.3333, 0.055], ["Si", 0.6673, 0.6673, 0.0551], ["Si", 0.8337, 0.001, 0.0536], ["Si", 0.6674, 0.1678, 0.0538], ["Si", 0.8341, 0.5012, 0.0543], ["Si", 0.9997, 0.8336, 0.0544], ["Si", 0.9995, 0.3334, 0.0544], ["C", 0.1667, 0.5, 0.0684], ["C", 0.3333, 0.8333, 0.0684], ["C", 0.1667, 1.0, 0.0684], ["C", 0.3333, 0.3333, 0.0684], ["C", 0.5, 0.6667, 0.0684], ["C", 0.5, 0.1667, 0.0684], ["C", 0.6667, 0.5, 0.0684], ["C", 0.8333, 0.8333, 0.0684], ["C", 0.6667, 1.0, 0.0684], ["C", 0.8333, 0.3333, 0.0684], ["C", 0.0, 0.6667, 0.0684], ["C", 0.0, 0.1667, 0.0684], ["Si", 0.1667, 0.5, 0.1096], ["Si", 0.3333, 0.8333, 0.1096], ["Si", 0.1667, 1.0, 0.1096], ["Si", 0.3333, 0.3333, 0.1096], ["Si", 0.5, 0.6667, 0.1096], ["Si", 0.5, 0.1667, 0.1096], ["Si", 0.6667, 0.5, 0.1096], ["Si", 0.8333, 0.8333, 0.1096], ["Si", 0.6667, 1.0, 0.1096], ["Si", 0.8333, 0.3333, 0.1096], ["Si", 0.0, 0.6667, 0.1096], ["Si", 0.0, 0.1667, 0.1096], ["C", 0.1667, 0.6667, 0.1233], ["C", 0.3333, 0.0, 0.1233], ["C", 0.1667, 0.1667, 0.1233], ["C", 0.3333, 0.5, 0.1233], ["C", 0.5, 0.8333, 0.1233], ["C", 0.5, 0.3333, 0.1233], ["C", 0.6667, 0.6667, 0.1233], ["C", 0.8333, 0.0, 0.1233], ["C", 0.6667, 0.1667, 0.1233], ["C", 0.8333, 0.5, 0.1233], ["C", 0.0, 0.8333, 0.1233], ["C", 0.0, 0.3333, 0.1233], ["Si", 0.1667, 0.6667, 0.1644], ["Si", 0.3333, 0.0, 0.1644], ["Si", 0.1667, 0.1667, 0.1644], ["Si", 0.3333, 0.5, 0.1644], ["Si", 0.5, 0.8333, 0.1644], ["Si", 0.5, 0.3333, 0.1644], ["Si", 0.6667, 0.6667, 0.1644], ["Si", 0.8333, 0.0, 0.1644], ["Si", 0.6667, 0.1667, 0.1644], ["Si", 0.8333, 0.5, 0.1644], ["Si", 0.0, 0.8333, 0.1644], ["Si", 0.0, 0.3333, 0.1644], ["C", 1.0, 0.5, 0.1779], ["C", 0.1667, 0.8333, 0.1779], ["C", 0.0, 0.0, 0.1779], ["C", 0.1667, 0.3333, 0.1779], ["C", 0.3333, 0.6667, 0.1779], ["C", 0.3333, 0.1667, 0.1779], ["C", 0.5, 0.5, 0.1779], ["C", 0.6667, 0.8333, 0.1779], ["C", 0.5, 1.0, 0.1779], ["C", 0.6667, 0.3333, 0.1779], ["C", 0.8333, 0.6667, 0.1779], ["C", 0.8333, 0.1667, 0.1779], ["Si", 1.0, 0.5, 0.2192], ["Si", 0.1667, 0.8333, 0.2192], ["Si", 0.0, 0.0, 0.2192], ["Si", 0.1667, 0.3333, 0.2192], ["Si", 0.3333, 0.6667, 0.2192], ["Si", 0.3333, 0.1667, 0.2192], ["Si", 0.5, 0.5, 0.2192], ["Si", 0.6667, 0.8333, 0.2192], ["Si", 0.5, 1.0, 0.2192], ["Si", 0.6667, 0.3333, 0.2192], ["Si", 0.8333, 0.6667, 0.2192], ["Si", 0.8333, 0.1667, 0.2192], ["C", 0.1667, 0.6667, 0.2329], ["C", 0.3333, 0.0, 0.2329], ["C", 0.1667, 0.1667, 0.2329], ["C", 0.3333, 0.5, 0.2329], ["C", 0.5, 0.8333, 0.2329], ["C", 0.5, 0.3333, 0.2329], ["C", 0.6667, 0.6667, 0.2329], ["C", 0.8333, 0.0, 0.2329], ["C", 0.6667, 0.1667, 0.2329], ["C", 0.8333, 0.5, 0.2329], ["C", 0.0, 0.8333, 0.2329], ["C", 0.0, 0.3333, 0.2329], ["H", 0.1667, 0.6667, 0.2562], ["H", 0.3333, 0.0, 0.2562], ["H", 0.1667, 0.1667, 0.2562], ["H", 0.3333, 0.5, 0.2562], ["H", 0.5, 0.8333, 0.2562], ["H", 0.5, 0.3333, 0.2562], ["H", 0.6667, 0.6667, 0.2562], ["H", 0.8333, 0.0, 0.2562], ["H", 0.6667, 0.1667, 0.2562], ["H", 0.8333, 0.5, 0.2562], ["H", 0.0, 0.8333, 0.2562], ["H", 0.0, 0.3333, 0.2562], ["Al", 0.6677, 0.3516, 0.7052], ["O", 0.9933, 0.6133, 0.7532], ["O", 0.0308, 0.483, 0.7941], ["Al", 0.631, 0.4509, 0.8133], ["O", 0.9974, 0.0726, 0.779], ["O", 0.6646, 0.6798, 0.6836], ["O", 0.5125, 0.5173, 0.8243], ["O", 0.5191, 0.0216, 0.6349], ["O", 0.5166, 0.3881, 0.7797], ["Ga", 0.3879, 0.7264, 0.733], ["O", 0.5435, 0.2361, 0.9155], ["O", 0.1613, 0.9803, 0.7432], ["Ga", 0.6581, 0.1977, 0.7672], ["Al", 0.864, 0.8249, 0.8227], ["Ga", 0.8068, 0.7912, 0.655], ["Al", 0.4729, 0.0489, 0.9018], ["O", 0.0512, 0.5835, 0.8677], ["O", 0.8239, 0.6519, 0.6327], ["O", 0.3382, 0.4061, 0.8684], ["Al", 0.9937, 0.6362, 0.7931], ["Al", 0.6216, 0.0204, 0.708], ["Ga", 0.6889, 0.0215, 0.6482], ["Ga", 0.4701, 0.4563, 0.7488], ["O", 0.0963, 0.3012, 0.8269], ["O", 0.0746, 0.3708, 0.9054], ["O", 0.4944, 0.9762, 0.9652], ["Ga", 0.4599, 0.1533, 0.6625], ["O", 0.7008, 0.8115, 0.8138], ["O", 0.1562, 0.8494, 0.6332], ["O", 0.8197, 0.6854, 0.962], ["O", 0.8472, 0.3092, 0.8517], ["O", 0.1567, 0.8814, 0.861], ["O", 0.9826, 0.5011, 0.6314], ["Al", 0.1983, 0.307, 0.8947], ["O", 0.3335, 0.5999, 0.8252], ["O", 0.8366, 0.1715, 0.6302], ["O", 0.4722, 0.5047, 0.6339], ["Ga", 0.1367, 0.9884, 0.89], ["O", 0.3267, 0.3455, 0.9229], ["Al", 0.4108, 0.202, 0.7931], ["O", 0.7949, 0.5366, 0.7929], ["O", 0.5357, 0.0784, 0.8667], ["O", 0.0068, 0.997, 0.6302], ["O", 0.3469, 0.6635, 0.9649], ["O", 0.9964, 0.8028, 0.9078], ["O", 0.5192, 0.6495, 0.7412], ["O", 0.8821, 0.9756, 0.7319], ["Al", 0.5379, 0.6915, 0.83], ["O", 0.3214, 0.8091, 0.7584], ["Ga", 0.5539, 0.5092, 0.8758], ["Al", 0.9288, 0.0345, 0.696], ["Al", 0.3004, 0.9552, 0.7625], ["O", 0.4783, 0.6505, 0.9228], ["O", 0.166, 0.3409, 0.6306], ["O", 0.9637, 0.9048, 0.6786], ["O", 0.5123, 0.9073, 0.9132], ["O", 0.3443, 0.7523, 0.8704], ["Al", 0.3101, 0.4157, 0.8298], ["O", 0.3038, 0.3103, 0.7331], ["O", 0.8594, 0.1964, 0.9618], ["O", 0.0041, 0.5005, 0.9638], ["Ga", 0.938, 0.3192, 0.8161], ["Al", 0.3751, 0.2085, 0.9304], ["O", 0.3013, 0.0398, 0.911], ["O", 0.3252, 0.4701, 0.6834], ["Al", 0.476, 0.7536, 0.8909], ["O", 0.0134, 0.3019, 0.7377], ["O", 0.648, 0.8107, 0.9629], ["Al", 0.9555, 0.4086, 0.883], ["Ga", 0.0574, 0.4819, 0.7527], ["Al", 0.0958, 0.1478, 0.8113], ["Al", 0.1879, 0.3666, 0.7147], ["O", 0.3434, 0.1734, 0.966], ["O", 0.4848, 0.8462, 0.7036], ["O", 0.5756, 0.6975, 0.8686], ["O", 0.4996, 0.5112, 0.9661], ["O", 0.5969, 0.1585, 0.6913], ["O", 0.8093, 0.1929, 0.7892], ["Ga", 0.8806, 0.1258, 0.7566], ["Al", 0.9767, 0.3546, 0.9419], ["O", 0.03, 0.9903, 0.8316], ["O", 0.6889, 0.8499, 0.6329], ["O", 0.637, 0.4999, 0.7266], ["O", 0.7649, 0.0274, 0.6845], ["O", 0.3254, 0.1487, 0.633], ["Ga", 0.5109, 0.4935, 0.6742], ["Al", 0.9743, 0.9086, 0.758], ["O", 0.7432, 0.3556, 0.7419], ["O", 0.3252, 0.6573, 0.6321], ["O", 0.6761, 0.369, 0.9643], ["O", 0.4592, 0.1309, 0.7597], ["Al", 0.139, 0.9827, 0.6529], ["O", 0.1037, 0.1859, 0.697], ["Al", 0.2235, 0.6683, 0.8432], ["O", 0.0943, 0.1267, 0.8885], ["Al", 0.686, 0.6924, 0.7227], ["O", 0.1399, 0.8169, 0.9641], ["O", 0.2721, 0.048, 0.6828], ["O", 0.5099, 0.3292, 0.6834], ["Al", 0.996, 0.7181, 0.8727], ["O", 0.2878, 0.2529, 0.8106], ["O", 0.5868, 0.2519, 0.8108], ["Al", 0.698, 0.394, 0.9272], ["Al", 0.4962, 0.83, 0.9483], ["Ga", 0.2301, 0.1255, 0.7145], ["O", 0.6559, 0.5351, 0.9138], ["O", 0.0028, 0.9797, 0.9618], ["Al", 0.1402, 0.9011, 0.8226], ["O", 0.8151, 0.4781, 0.6854], ["O", 0.8521, 0.3897, 0.9142], ["O", 0.1444, 0.7336, 0.8175], ["O", 0.8669, 0.7049, 0.8482], ["Al", 0.2959, 0.4966, 0.6468], ["Al", 0.3431, 0.4954, 0.9467], ["Al", 0.9998, 0.8253, 0.9466], ["O", 0.1696, 0.3713, 0.9635], ["Al", 0.7988, 0.5438, 0.7521], ["O", 0.6905, 0.0717, 0.7431], ["Al", 0.8321, 0.4869, 0.6489], ["Al", 0.6423, 0.6466, 0.9433], ["O", 0.6386, 0.4187, 0.8545], ["Ga", 0.6424, 0.2455, 0.85], ["O", 0.8334, 0.7306, 0.7451], ["O", 0.6698, 0.3448, 0.6321], ["O", 0.9857, 0.8143, 0.7928], ["O", 0.2807, 0.0121, 0.7987], ["O", 0.2253, 0.5401, 0.7305]]}, "structure_after_r2scan": {"lattice_angstrom": [[9.228, 5.328, 0.0], [-9.228, 5.328, 0.0], [0.0, 0.0, 45.955]], "sites_fractional": [["Si", 0.9993, 0.5002, 0.5966], ["Si", 0.1637, 0.8331, 0.598], ["Si", 0.0001, 0.9997, 0.5953], ["Si", 0.163, 0.3315, 0.5958], ["Si", 0.3305, 0.6665, 0.5972], ["Si", 0.3312, 0.1637, 0.5971], ["Si", 0.4944, 0.4986, 0.5972], ["Si", 0.6698, 0.8349, 0.596], ["Si", 0.501, 0.0036, 0.5976], ["Si", 0.6658, 0.3332, 0.5964], ["Si", 0.8329, 0.6638, 0.5955], ["Si", 0.8355, 0.1701, 0.5954], ["C", 0.166, 0.6683, 0.5835], ["C", 0.3334, 0.9988, 0.5836], ["C", 0.1671, 0.1663, 0.5827], ["C", 0.3321, 0.5004, 0.5825], ["C", 0.501, 0.8352, 0.5846], ["C", 0.4975, 0.333, 0.5841], ["C", 0.6646, 0.6651, 0.584], ["C", 0.8337, 0.0007, 0.5822], ["C", 0.6656, 0.1672, 0.5827], ["C", 0.8317, 0.499, 0.5822], ["C", 0.9976, 0.831, 0.5824], ["C", 0.9999, 0.3349, 0.5821], ["Si", 0.1664, 0.667, 0.5421], ["Si", 0.3335, 0.9995, 0.5421], ["Si", 0.167, 0.1667, 0.5416], ["Si", 0.333, 0.4999, 0.5417], ["Si", 0.5001, 0.834, 0.5422], ["Si", 0.499, 0.3331, 0.5421], ["Si", 0.6661, 0.6662, 0.5418], ["Si", 0.8335, 0.0001, 0.5413], ["Si", 0.6661, 0.1667, 0.5417], ["Si", 0.8332, 0.4998, 0.5414], ["Si", 0.9997, 0.8324, 0.5415], ["Si", 0.0, 0.3338, 0.5414], ["C", 0.1667, 0.5, 0.528], ["C", 0.3333, 0.8333, 0.528], ["C", 0.1667, 1.0, 0.528], ["C", 0.3333, 0.3333, 0.528], ["C", 0.5, 0.6667, 0.528], ["C", 0.5, 0.1667, 0.528], ["C", 0.6667, 0.5, 0.528], ["C", 0.8333, 0.8333, 0.528], ["C", 0.6667, 1.0, 0.528], ["C", 0.8333, 0.3333, 0.528], ["C", 0.0, 0.6667, 0.528], ["C", 0.0, 0.1667, 0.528], ["Si", 0.1667, 0.5, 0.4867], ["Si", 0.3333, 0.8333, 0.4867], ["Si", 0.1667, 1.0, 0.4867], ["Si", 0.3333, 0.3333, 0.4867], ["Si", 0.5, 0.6667, 0.4867], ["Si", 0.5, 0.1667, 0.4867], ["Si", 0.6667, 0.5, 0.4867], ["Si", 0.8333, 0.8333, 0.4867], ["Si", 0.6667, 1.0, 0.4867], ["Si", 0.8333, 0.3333, 0.4867], ["Si", 0.0, 0.6667, 0.4867], ["Si", 0.0, 0.1667, 0.4867], ["C", 0.1667, 0.6667, 0.473], ["C", 0.3333, 0.0, 0.473], ["C", 0.1667, 0.1667, 0.473], ["C", 0.3333, 0.5, 0.473], ["C", 0.5, 0.8333, 0.473], ["C", 0.5, 0.3333, 0.473], ["C", 0.6667, 0.6667, 0.473], ["C", 0.8333, 0.0, 0.473], ["C", 0.6667, 0.1667, 0.473], ["C", 0.8333, 0.5, 0.473], ["C", 0.0, 0.8333, 0.473], ["C", 0.0, 0.3333, 0.473], ["Si", 0.1667, 0.6667, 0.4319], ["Si", 0.3333, 0.0, 0.4319], ["Si", 0.1667, 0.1667, 0.4319], ["Si", 0.3333, 0.5, 0.4319], ["Si", 0.5, 0.8333, 0.4319], ["Si", 0.5, 0.3333, 0.4319], ["Si", 0.6667, 0.6667, 0.4319], ["Si", 0.8333, 0.0, 0.4319], ["Si", 0.6667, 0.1667, 0.4319], ["Si", 0.8333, 0.5, 0.4319], ["Si", 0.0, 0.8333, 0.4319], ["Si", 0.0, 0.3333, 0.4319], ["C", 1.0, 0.5, 0.4184], ["C", 0.1667, 0.8333, 0.4184], ["C", 0.0, 0.0, 0.4184], ["C", 0.1667, 0.3333, 0.4184], ["C", 0.3333, 0.6667, 0.4184], ["C", 0.3333, 0.1667, 0.4184], ["C", 0.5, 0.5, 0.4184], ["C", 0.6667, 0.8333, 0.4184], ["C", 0.5, 1.0, 0.4184], ["C", 0.6667, 0.3333, 0.4184], ["C", 0.8333, 0.6667, 0.4184], ["C", 0.8333, 0.1667, 0.4184], ["Si", 1.0, 0.5, 0.3772], ["Si", 0.1667, 0.8333, 0.3772], ["Si", 0.0, 0.0, 0.3772], ["Si", 0.1667, 0.3333, 0.3772], ["Si", 0.3333, 0.6667, 0.3772], ["Si", 0.3333, 0.1667, 0.3772], ["Si", 0.5, 0.5, 0.3772], ["Si", 0.6667, 0.8333, 0.3772], ["Si", 0.5, 1.0, 0.3772], ["Si", 0.6667, 0.3333, 0.3772], ["Si", 0.8333, 0.6667, 0.3772], ["Si", 0.8333, 0.1667, 0.3772], ["C", 0.1667, 0.6667, 0.3634], ["C", 0.3333, 0.0, 0.3634], ["C", 0.1667, 0.1667, 0.3634], ["C", 0.3333, 0.5, 0.3634], ["C", 0.5, 0.8333, 0.3634], ["C", 0.5, 0.3333, 0.3634], ["C", 0.6667, 0.6667, 0.3634], ["C", 0.8333, 0.0, 0.3634], ["C", 0.6667, 0.1667, 0.3634], ["C", 0.8333, 0.5, 0.3634], ["C", 0.0, 0.8333, 0.3634], ["C", 0.0, 0.3333, 0.3634], ["H", 0.1667, 0.6667, 0.3402], ["H", 0.3333, 0.0, 0.3402], ["H", 0.1667, 0.1667, 0.3402], ["H", 0.3333, 0.5, 0.3402], ["H", 0.5, 0.8333, 0.3402], ["H", 0.5, 0.3333, 0.3402], ["H", 0.6667, 0.6667, 0.3402], ["H", 0.8333, 0.0, 0.3402], ["H", 0.6667, 0.1667, 0.3402], ["H", 0.8333, 0.5, 0.3402], ["H", 0.0, 0.8333, 0.3402], ["H", 0.0, 0.3333, 0.3402], ["Si", 0.002, 0.501, 0.9992], ["Si", 0.1647, 0.8307, 0.9994], ["Si", 0.0011, 0.9971, 0.9973], ["Si", 0.1641, 0.3356, 0.9998], ["Si", 0.3331, 0.6651, 0.0012], ["Si", 0.3348, 0.166, 0.0006], ["Si", 0.4997, 0.4974, 0.003], ["Si", 0.6673, 0.8312, 0.0001], ["Si", 0.4994, 0.9983, 0.9999], ["Si", 0.6689, 0.3377, 0.9993], ["Si", 0.8323, 0.667, 0.0003], ["Si", 0.8372, 0.171, 0.9973], ["C", 0.168, 0.6666, 0.0135], ["C", 0.3323, 0.9978, 0.0134], ["C", 0.1652, 0.167, 0.012], ["C", 0.3325, 0.4982, 0.0143], ["C", 0.5015, 0.8319, 0.014], ["C", 0.5013, 0.3327, 0.0145], ["C", 0.6671, 0.6661, 0.0141], ["C", 0.8343, 0.0005, 0.0112], ["C", 0.668, 0.1681, 0.0119], ["C", 0.8359, 0.5028, 0.0132], ["C", 0.9988, 0.8324, 0.0136], ["C", 0.9996, 0.3339, 0.0138], ["Si", 0.1667, 0.6666, 0.0546], ["Si", 0.3329, 0.9992, 0.0545], ["Si", 0.1655, 0.1664, 0.054], ["Si", 0.3324, 0.4992, 0.0552], ["Si", 0.5004, 0.8331, 0.0549], ["Si", 0.5004, 0.3328, 0.0551], ["Si", 0.6673, 0.6669, 0.0552], ["Si", 0.8337, 0.0005, 0.0537], ["Si", 0.6672, 0.1672, 0.0538], ["Si", 0.8342, 0.5008, 0.0545], ["Si", 0.9997, 0.8331, 0.0545], ["Si", 0.9996, 0.3331, 0.0545], ["C", 0.1667, 0.5, 0.0684], ["C", 0.3333, 0.8333, 0.0684], ["C", 0.1667, 1.0, 0.0684], ["C", 0.3333, 0.3333, 0.0684], ["C", 0.5, 0.6667, 0.0684], ["C", 0.5, 0.1667, 0.0684], ["C", 0.6667, 0.5, 0.0684], ["C", 0.8333, 0.8333, 0.0684], ["C", 0.6667, 1.0, 0.0684], ["C", 0.8333, 0.3333, 0.0684], ["C", 0.0, 0.6667, 0.0684], ["C", 0.0, 0.1667, 0.0684], ["Si", 0.1667, 0.5, 0.1096], ["Si", 0.3333, 0.8333, 0.1096], ["Si", 0.1667, 1.0, 0.1096], ["Si", 0.3333, 0.3333, 0.1096], ["Si", 0.5, 0.6667, 0.1096], ["Si", 0.5, 0.1667, 0.1096], ["Si", 0.6667, 0.5, 0.1096], ["Si", 0.8333, 0.8333, 0.1096], ["Si", 0.6667, 1.0, 0.1096], ["Si", 0.8333, 0.3333, 0.1096], ["Si", 0.0, 0.6667, 0.1096], ["Si", 0.0, 0.1667, 0.1096], ["C", 0.1667, 0.6667, 0.1233], ["C", 0.3333, 0.0, 0.1233], ["C", 0.1667, 0.1667, 0.1233], ["C", 0.3333, 0.5, 0.1233], ["C", 0.5, 0.8333, 0.1233], ["C", 0.5, 0.3333, 0.1233], ["C", 0.6667, 0.6667, 0.1233], ["C", 0.8333, 0.0, 0.1233], ["C", 0.6667, 0.1667, 0.1233], ["C", 0.8333, 0.5, 0.1233], ["C", 0.0, 0.8333, 0.1233], ["C", 0.0, 0.3333, 0.1233], ["Si", 0.1667, 0.6667, 0.1644], ["Si", 0.3333, 0.0, 0.1644], ["Si", 0.1667, 0.1667, 0.1644], ["Si", 0.3333, 0.5, 0.1644], ["Si", 0.5, 0.8333, 0.1644], ["Si", 0.5, 0.3333, 0.1644], ["Si", 0.6667, 0.6667, 0.1644], ["Si", 0.8333, 0.0, 0.1644], ["Si", 0.6667, 0.1667, 0.1644], ["Si", 0.8333, 0.5, 0.1644], ["Si", 0.0, 0.8333, 0.1644], ["Si", 0.0, 0.3333, 0.1644], ["C", 1.0, 0.5, 0.1779], ["C", 0.1667, 0.8333, 0.1779], ["C", 0.0, 0.0, 0.1779], ["C", 0.1667, 0.3333, 0.1779], ["C", 0.3333, 0.6667, 0.1779], ["C", 0.3333, 0.1667, 0.1779], ["C", 0.5, 0.5, 0.1779], ["C", 0.6667, 0.8333, 0.1779], ["C", 0.5, 1.0, 0.1779], ["C", 0.6667, 0.3333, 0.1779], ["C", 0.8333, 0.6667, 0.1779], ["C", 0.8333, 0.1667, 0.1779], ["Si", 1.0, 0.5, 0.2192], ["Si", 0.1667, 0.8333, 0.2192], ["Si", 0.0, 0.0, 0.2192], ["Si", 0.1667, 0.3333, 0.2192], ["Si", 0.3333, 0.6667, 0.2192], ["Si", 0.3333, 0.1667, 0.2192], ["Si", 0.5, 0.5, 0.2192], ["Si", 0.6667, 0.8333, 0.2192], ["Si", 0.5, 1.0, 0.2192], ["Si", 0.6667, 0.3333, 0.2192], ["Si", 0.8333, 0.6667, 0.2192], ["Si", 0.8333, 0.1667, 0.2192], ["C", 0.1667, 0.6667, 0.2329], ["C", 0.3333, 0.0, 0.2329], ["C", 0.1667, 0.1667, 0.2329], ["C", 0.3333, 0.5, 0.2329], ["C", 0.5, 0.8333, 0.2329], ["C", 0.5, 0.3333, 0.2329], ["C", 0.6667, 0.6667, 0.2329], ["C", 0.8333, 0.0, 0.2329], ["C", 0.6667, 0.1667, 0.2329], ["C", 0.8333, 0.5, 0.2329], ["C", 0.0, 0.8333, 0.2329], ["C", 0.0, 0.3333, 0.2329], ["H", 0.1667, 0.6667, 0.2562], ["H", 0.3333, 0.0, 0.2562], ["H", 0.1667, 0.1667, 0.2562], ["H", 0.3333, 0.5, 0.2562], ["H", 0.5, 0.8333, 0.2562], ["H", 0.5, 0.3333, 0.2562], ["H", 0.6667, 0.6667, 0.2562], ["H", 0.8333, 0.0, 0.2562], ["H", 0.6667, 0.1667, 0.2562], ["H", 0.8333, 0.5, 0.2562], ["H", 0.0, 0.8333, 0.2562], ["H", 0.0, 0.3333, 0.2562], ["Al", 0.6682, 0.3433, 0.7048], ["O", 0.9944, 0.602, 0.7537], ["O", 0.0313, 0.4718, 0.7947], ["Al", 0.631, 0.441, 0.8135], ["O", 0.9969, 0.0605, 0.78], ["O", 0.6671, 0.6733, 0.6837], ["O", 0.514, 0.5087, 0.8237], ["O", 0.5184, 0.0189, 0.6351], ["O", 0.5165, 0.3763, 0.7796], ["Ga", 0.3899, 0.7164, 0.7335], ["O", 0.5487, 0.2293, 0.9159], ["O", 0.1631, 0.9718, 0.744], ["Ga", 0.6609, 0.1875, 0.7668], ["Al", 0.8672, 0.8153, 0.8236], ["Ga", 0.8075, 0.7887, 0.6545], ["Al", 0.4776, 0.0414, 0.9026], ["O", 0.0539, 0.5732, 0.8682], ["O", 0.8233, 0.6484, 0.6328], ["O", 0.3415, 0.3945, 0.8686], ["Al", 0.9947, 0.6256, 0.7936], ["Al", 0.6215, 0.0126, 0.7081], ["Ga", 0.6886, 0.0177, 0.6481], ["Ga", 0.4728, 0.4468, 0.7487], ["O", 0.0971, 0.2902, 0.8275], ["O", 0.0778, 0.3618, 0.9057], ["O", 0.4965, 0.9728, 0.9651], ["Ga", 0.4588, 0.1472, 0.6622], ["O", 0.7045, 0.804, 0.8152], ["O", 0.1561, 0.8462, 0.633], ["O", 0.8202, 0.6804, 0.9625], ["O", 0.8477, 0.2997, 0.8525], ["O", 0.1612, 0.8715, 0.8617], ["O", 0.9837, 0.5, 0.6315], ["Al", 0.2012, 0.2978, 0.8951], ["O", 0.3346, 0.5892, 0.826], ["O", 0.8352, 0.1687, 0.6306], ["O", 0.4719, 0.5008, 0.6339], ["Ga", 0.1419, 0.9787, 0.8908], ["O", 0.3308, 0.3392, 0.9232], ["Al", 0.4127, 0.1912, 0.7936], ["O", 0.7954, 0.5267, 0.7931], ["O", 0.5352, 0.0699, 0.8671], ["O", 0.0041, 0.9919, 0.6306], ["O", 0.3484, 0.6599, 0.9648], ["O", 0.9996, 0.7949, 0.9085], ["O", 0.5224, 0.6408, 0.7415], ["O", 0.8843, 0.9666, 0.7323], ["Al", 0.5398, 0.6813, 0.8305], ["O", 0.3235, 0.7984, 0.7592], ["Ga", 0.5554, 0.4995, 0.8775], ["Al", 0.9282, 0.0265, 0.6962], ["Al", 0.3018, 0.9445, 0.7631], ["O", 0.4796, 0.6419, 0.923], ["O", 0.1654, 0.338, 0.631], ["O", 0.9628, 0.8974, 0.6789], ["O", 0.5177, 0.9, 0.9134], ["O", 0.3447, 0.7409, 0.8714], ["Al", 0.3136, 0.4061, 0.83], ["O", 0.3057, 0.3009, 0.7332], ["O", 0.8616, 0.1924, 0.9621], ["O", 0.005, 0.4962, 0.9641], ["Ga", 0.9381, 0.3081, 0.8168], ["Al", 0.3801, 0.2025, 0.9308], ["O", 0.3067, 0.0324, 0.9118], ["O", 0.3258, 0.4627, 0.6834], ["Al", 0.4784, 0.7447, 0.8915], ["O", 0.0166, 0.292, 0.7387], ["O", 0.6488, 0.8054, 0.9631], ["Al", 0.9576, 0.3987, 0.8837], ["Ga", 0.0603, 0.4722, 0.7534], ["Al", 0.0974, 0.1369, 0.8122], ["Al", 0.1908, 0.3582, 0.7147], ["O", 0.3443, 0.1697, 0.9662], ["O", 0.4854, 0.8378, 0.7044], ["O", 0.5756, 0.6854, 0.8691], ["O", 0.4996, 0.5062, 0.9666], ["O", 0.5941, 0.1498, 0.6919], ["O", 0.8096, 0.1829, 0.7897], ["Ga", 0.8824, 0.1156, 0.7571], ["Al", 0.9855, 0.3504, 0.9432], ["O", 0.0338, 0.9798, 0.8324], ["O", 0.6875, 0.8462, 0.6331], ["O", 0.6404, 0.492, 0.7267], ["O", 0.7651, 0.0217, 0.6846], ["O", 0.3233, 0.1457, 0.6332], ["Ga", 0.5124, 0.4877, 0.6736], ["Al", 0.9757, 0.8985, 0.7586], ["O", 0.7437, 0.3459, 0.7417], ["O", 0.3259, 0.6543, 0.6324], ["O", 0.6757, 0.364, 0.9647], ["O", 0.4618, 0.1191, 0.7605], ["Al", 0.1396, 0.9793, 0.6526], ["O", 0.1038, 0.1771, 0.6976], ["Al", 0.2253, 0.6579, 0.8439], ["O", 0.0992, 0.117, 0.8893], ["Al", 0.6891, 0.6841, 0.7227], ["O", 0.1413, 0.8146, 0.9644], ["O", 0.2713, 0.0409, 0.6828], ["O", 0.5106, 0.323, 0.6832], ["Al", 0.0003, 0.7088, 0.8735], ["O", 0.2894, 0.2421, 0.8113], ["O", 0.5862, 0.2438, 0.8121], ["Al", 0.7028, 0.3873, 0.928], ["Al", 0.4984, 0.8257, 0.9489], ["Ga", 0.2298, 0.1158, 0.7149], ["O", 0.6577, 0.5274, 0.9147], ["O", 0.0013, 0.9742, 0.9621], ["Al", 0.1422, 0.8894, 0.8233], ["O", 0.8157, 0.4696, 0.6853], ["O", 0.8565, 0.3844, 0.9147], ["O", 0.1455, 0.722, 0.818], ["O", 0.8726, 0.6961, 0.8488], ["Al", 0.2972, 0.4932, 0.6468], ["Al", 0.3447, 0.4898, 0.947], ["Al", 0.9998, 0.8204, 0.9473], ["O", 0.1695, 0.3675, 0.9634], ["Al", 0.8007, 0.5339, 0.7522], ["O", 0.6934, 0.0624, 0.743], ["Al", 0.8323, 0.4838, 0.6487], ["Al", 0.6435, 0.6402, 0.9442], ["O", 0.6386, 0.4114, 0.8552], ["Ga", 0.6431, 0.2384, 0.8509], ["O", 0.8352, 0.7213, 0.7456], ["O", 0.6705, 0.3421, 0.6321], ["O", 0.9882, 0.8042, 0.7934], ["O", 0.2826, 0.0012, 0.7994], ["O", 0.2285, 0.5296, 0.7315]]}, "definitions": "The barrier for holes is the channel's valence edge less the insulator's, and that for electrons is the insulator's conduction edge less the channel's. By our own rule, the glass's valence edge passes over one filled level for every 20 anions, which in oxides usually puts it 0.2 to 0.7 eV under the highest, and with nitrogen can put it further. Its conduction edge passes over up to as many empty levels that are spread over fewer than ten atoms.", "run_times": ["r²SCAN and HSE06 on the channel's crystal (8 atoms): 8 s on 16 vCPUs (Intel Xeon).", "melt, quench and vibrations of the glass with PET-MAD, 6 runs (125 atoms): 1,809 to 3,033 s each on 4 vCPUs (AMD EPYC, Intel Xeon).", "r²SCAN relaxation of the glass in the DFT code, 6 runs (125 atoms): 130 to 569 s each on 16 vCPUs (AMD EPYC).", "levels of the glass in the DFT code, once with HSE06 and twice with dielectric-dependent PBE0, 6 runs (125 atoms): 205 to 572 s each on 16 vCPUs (AMD EPYC, Intel Xeon).", "melt and quench of the insulator on the channel with PET-MAD, 10 runs (295 atoms): 1,167 to 4,394 s each on 16 vCPUs (AMD EPYC).", "r²SCAN relaxation of the stack in the DFT code, 10 runs (391 atoms): 156 to 462 s each on 16 vCPUs (AMD EPYC, Intel Xeon)."]}